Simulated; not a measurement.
{"formula": "Hg3SiTe2F6", "space_group": "C2/m", "property": "spin–orbit splittings at the band edges", "method": {"name": "r²SCAN with spin–orbit coupling", "program": "dft", "known_error": "In our tests on 11 semiconductors with no atom heavier than tellurium, r²SCAN's split-off energies were typically 5% under the measured ones (in Carrier and Wei, arXiv:cond-mat/0403409), while its gaps are usually too narrow, and its spin splittings have had only one test against measurement (Sakano et al., arXiv:1205.3005)."}, "notes": ["The bands, and so the gap, were made self-consistent with spin–orbit coupling, with no atom moved.", "The crystal has an inversion, which with time reversal keeps every level twofold, so no band's spins are split.", "Coordinates of k are in the reciprocal axes of the conventional cell.", "The remaining notes are on the crystal's structure and ground state.", "The gap of a halide in r²SCAN+rVV10 is typically 25 to 35% too narrow, by our tests."], "structure": {"cell": {"a": 13.143, "b": 7.035, "c": 5.003, "beta": 99.59}, "sites": [["Hg", "2a", 0, 0, 0], ["Hg", "4f", 0.25, 0.25, 0.5], ["Si", "2d", 0, 0.5, 0.5], ["Te", "4i", 0.2041, 0, 0.0985], ["F", "4i", 0.405, 0, 0.6928], ["F", "8j", 0.0643, 0.327, 0.6994]], "relaxed_in": "r²SCAN+rVV10", "starting_structure": "a calculated one from the Alexandria database"}, "values": {"r²SCAN_gap_without_the_coupling_eV": 2.65, "r²SCAN_gap_with_the_coupling_eV": 2.63, "valence_top_at": "zone-boundary point k = (1, 0, 0)", "conduction_bottom_at": "near k = (0.04, 0, 0.1)", "valence_spin_splitting_meV": 0, "valence_spin_splitting_coefficient_α_eV_Å": 0, "conduction_spin_splitting_meV": 0, "conduction_spin_splitting_coefficient_α_eV_Å": 0}, "ground_state": {"method": "r²SCAN+rVV10", "program": "dft", "energy_above_hull_meV_per_atom": 0, "magnetic_order": "none"}, "notes_on_the_results": {"notes": ["Without the coupling, neither edge is a threefold level that lies clear of the other bands, so no split-off energy is given."]}, "run_times": {"this_property": ["r²SCAN single point, 2 runs (12 atoms): 5 s (48 k-points) and 13 s (192 k-points) on 4 vCPUs (AMD EPYC).", "r²SCAN single point with band energies (12 atoms, 48 k-points, bands at 90 k-points): 8 s on 16 vCPUs (AMD EPYC).", "r²SCAN single point with band energies, 4 runs (12 atoms, 48 k-points): from 11 s (bands at 20 k-points) to 20 s (bands at 27 k-points) on 4 vCPUs (Intel Xeon), summing to 63 s.", "r²SCAN+SOC single point with band energies (12 atoms, 48 k-points, with a search for the band edges over many further k-points): 13 s on 16 vCPUs (AMD EPYC).", "Together these used 11 vCPU-minutes."]}}